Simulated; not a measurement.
{"property": "core-level binding energies and their shifts (XPS)", "surface": "bare Si(100), with buckled dimers (p(2×2))", "species": "phenol (phenol), adsorbed whole. 4 of its C are each bonded to 1 Si of the surface.", "structure_from": "r²SCAN+rVV10 in our DFT code relaxed it, after a search with a learned potential. It's the lowest structure found in which the adsorbate stays whole, and its reactions, which may lead lower, weren't searched for. In that functional it lies at -1.82 eV from the clean slab and the free adsorbate.", "series": ["Core levels after adsorption of water and the alcohols, ROH, on bare Si(100), with buckled dimers (p(2×2)), changing the group R", "Core levels after adsorption of substituted benzenes on bare Si(100), with buckled dimers (p(2×2)), changing the substituent", "Core levels after adsorption of phenol on Si(100), changing how the surface is ended"], "slab": "The slab was cut from the bulk crystal, with 7 atomic layers and an H-capped back. The lowest 2 layers and their H are held. Here its cell has 56 Si, 22 H, O and 6 C in all, on 1.18 nm², which makes 0.85 of the added species per nm². The p(2×2) buckling stands in for the real face's closely related c(4×2).", "definition": "A binding energy is the energy that takes one electron out of that atom's core shell, with the other electrons relaxed and the nuclei held, as in the main line of an X-ray photoelectron spectrum (XPS). It counts from the clean face's vacuum level, with the substrate's own lines held where they are on the clean face, as spectra are aligned in practice. A measured spectrum counts from the sample's Fermi level, and so lies several eV lower, so it's the distances between the lines here, the substrate's included, that compare with one. A shift is this line less the other, so that a positive one is a higher binding energy. Its initial-state part is the change in the depth of the shell's Kohn–Sham level without a hole, and its final-state part is the rest, which is negative where the hole is better screened. Satellites, multiplets and vibrations are left out.", "method": "Plane-wave PAW DFT in VASP 6.6.1, in r²SCAN, HSE06 and PBEsol, all on that one structure, with a cutoff of 450 eV, real-space projectors, Gaussian smearing of 0.05 eV, a shifted 2×2 mesh, and the Coulomb kernel cut off across the vacuum. The PAW files are Si_GW, H, O and C. Each energy is the difference of two self-consistent total energies, with and without the hole (ΔSCF). The hole is spherical and has no spin, and the rest of the core is frozen. The runs have no spin. The electron leaves the slab. Our own classical correction turns the thin slab, with a hole in every cell, into a thick solid with one hole. It treats the hole as a charge in a layered dielectric (after Komsa and Pasquarello, Phys. Rev. Lett. 110, 095505, 2013), whose permittivity is the slab's own answer to a field in r²SCAN. With a hole the bands' fillings are held, with few or no empty bands, so VASP's warnings of too few bands and of their order are expected. The energy is minimised until a step gains under 3 meV, or for at most 16 steps (twice, if those still gain over 30), in PBEsol from the ground state's orbitals, and then in each other functional from the last one's. That aims at the state which grows out of the ground state, though where the hole pulls an empty level down, electrons can drift into it. HSE06 took one point of that mesh, plus r²SCAN's change from there to the whole mesh. Charges are Bader's, from critic2, and count the hole's own. They're only a rough guide to a shift, since a hole makes its atom's basin swell, and the border between two atoms of one element moves easily. So a species' gain of Bader electrons overstates what the hole draws from the slab, most of all where its atom is bonded to the surface. A bond here is a distance within about 0.4 Å of the sum of two covalent radii.", "scale": "The calculation gives only differences, so each functional is made to match one measured line of each element, which no shift depends on: C 1s at 290.84 eV in CH4 gas (as given by Wang and Chong, 2025); O 1s at 539.9 eV in H2O gas (as given by Ozaki et al., 2016); Si 2p3/2 at 107.1 eV in SiH4 gas (our estimate from the 107.3 eV that Ozaki et al., 2016 give for Si 2p, which we take for the doublet's centre).", "known_errors": "Our lab check was on bare and ended faces of Si, Ge, diamond and SiC, small organic molecules on Si and Ge, and bare III–V faces. r²SCAN missed 31 measured shifts between two lines of one element in one sample by 0.12 eV on average, or 25% of their mean size (HSE06 by 0.12 eV and PBEsol by 0.14 eV), and by 0.6 at most, and had the right sign in 24 of the 25 of 0.2 eV or more. It missed 6 distances between lines of unlike elements by 0.17 eV on average, or 0.06% (HSE06 by 0.16 eV and PBEsol by 0.24 eV), and by 0.3 at most. In a change of those from one species or surface to another it missed by 0.23 eV, or 25% of the changes' mean size. That met our own marks. On the molecules by which we chose the PAW files, r²SCAN's shifts differed on average from those of all-electron PySCF, whose whole core relaxes, by 0.05 eV for C (1%; 10 molecules; 0.03 eV in the final-state part alone), 0.03 eV for O (2%; 8 molecules; 0.05 eV in the final-state part alone) and 0.18 eV for Si (7%; 6 molecules; 0.11 eV in the final-state part alone). In tests on a few insulators and semiconductors, a line moved by 0.03 eV on average and 0.16 at most with the holes twice as far apart, at the same coverage (21 holes, in PBEsol); by 0.03 eV on average and 0.10 at most with a thicker slab (9 holes, in PBEsol); by 0.01 eV on average and 0.08 at most with a finer k-mesh (15 holes, in PBEsol); by 0.03 eV on average and 0.13 at most with a cutoff of 600 eV and exact projectors (9 holes, in r²SCAN). No shift of a surface species from a free molecule was checked against measurements, and such a one also has the error of the face's vacuum level. The lines are for this coverage, and include the field of the species in the other cells. In three PBEsol tests outside metals, a quarter of the coverage moved a line by 0.14 to 0.37 eV, or 14 to 27% of the species' change to the vacuum level. A line also depends on its structure: bonds 0.02 Å shorter moved one molecule's Hf 4f by 0.22 eV.", "substrate": {"about": "Its own lines are of a hole on one atom near the clean slab's middle, which is only 4 Å under its outermost atoms, moved by their initial-state shifts to the mean of that element's atoms there.", "binding_energy_eV": {"Si 2p3/2": {"r²SCAN": 104.24, "HSE06": 104.29, "PBEsol": 104.34}}, "standard_deviation_of_those_atoms'_levels_in_r²SCAN_eV": {"Si": 0.17}, "electronic_permittivity_in_the_slab's_middle_in_r²SCAN": 12.1, "change_of_the_vacuum_level_from_the_clean_face's_in_r²SCAN_eV": -0.84}, "lines": [{"line": "C 1s", "atom": "C1", "which_is": "C in phenol, bonded to H and 2 C, and to Si of the surface", "atoms_like_it_with_itself": 4, "bond_lengths_ang": {"H": [1.09], "C": [1.49, 1.57], "surface Si": [1.96]}, "height_over_the_clean_face's_outermost_heavy_atom_ang": 1.4, "binding_energy_eV": {"r²SCAN": 289.36, "HSE06": 289.39, "PBEsol": 289.44}, "shifts": [{"from": "free phenol's C bonded to H and 2 C (the weighted mean of 5 such atoms, at 290.24 eV in r²SCAN, which lie from 290.04 to 290.39)", "eV": {"r²SCAN": -0.88, "HSE06": -0.91, "PBEsol": -0.88}, "initial-state_part_in_r²SCAN_eV": 1.24, "final-state_part_in_r²SCAN_eV": -2.12}], "in_r²SCAN": {"bader_charge_without_and_with_the_hole_e": [-0.56, -1.28], "species'_gain_of_bader_electrons_with_the_hole": 0.45, "range_of_the_like_atoms'_initial-state_shifts_from_this_one_eV": [-0.01, 0.13], "correction_for_the_hole's_images_already_included_eV": 2.62}}, {"line": "O 1s", "atom": "O2", "which_is": "O in phenol, bonded to H and C", "atoms_like_it_with_itself": 1, "bond_lengths_ang": {"H": [0.96], "C": [1.36]}, "height_over_the_clean_face's_outermost_heavy_atom_ang": 3.2, "binding_energy_eV": {"r²SCAN": 538.63, "HSE06": 538.58, "PBEsol": 538.61}, "shifts": [{"from": "free phenol's O bonded to H and C", "eV": {"r²SCAN": -0.71, "HSE06": -0.74, "PBEsol": -0.78}, "initial-state_part_in_r²SCAN_eV": 0.8, "final-state_part_in_r²SCAN_eV": -1.51}], "in_r²SCAN": {"bader_charge_without_and_with_the_hole_e": [-1.22, -0.72], "species'_gain_of_bader_electrons_with_the_hole": 0.32, "correction_for_the_hole's_images_already_included_eV": 3.03}}, {"line": "C 1s", "atom": "C3", "which_is": "C in phenol, bonded to 2 C and O", "atoms_like_it_with_itself": 1, "bond_lengths_ang": {"C": [1.34, 1.49], "O": [1.36]}, "height_over_the_clean_face's_outermost_heavy_atom_ang": 2.4, "binding_energy_eV": {"r²SCAN": 290.81, "HSE06": 290.86, "PBEsol": 290.83}, "shifts": [{"from": "free phenol's C bonded to O and 2 C", "eV": {"r²SCAN": -1.25, "HSE06": -1.27, "PBEsol": -1.29}, "initial-state_part_in_r²SCAN_eV": 0.68, "final-state_part_in_r²SCAN_eV": -1.93}], "in_r²SCAN": {"bader_charge_without_and_with_the_hole_e": [0.42, -0.64], "species'_gain_of_bader_electrons_with_the_hole": 0.4, "correction_for_the_hole's_images_already_included_eV": 2.79}}, {"line": "C 1s", "atom": "C4", "which_is": "C in phenol, bonded to H and 2 C", "atoms_like_it_with_itself": 1, "bond_lengths_ang": {"H": [1.09], "C": [1.34, 1.5]}, "height_over_the_clean_face's_outermost_heavy_atom_ang": 2.4, "binding_energy_eV": {"r²SCAN": 288.85, "HSE06": 288.88, "PBEsol": 288.93}, "shifts": [{"from": "free phenol's C bonded to H and 2 C (the mean of 2 such atoms, at 290.20 eV in r²SCAN, which lie from 290.12 to 290.28)", "eV": {"r²SCAN": -1.34, "HSE06": -1.37, "PBEsol": -1.36}, "initial-state_part_in_r²SCAN_eV": 0.5, "final-state_part_in_r²SCAN_eV": -1.84}], "in_r²SCAN": {"bader_charge_without_and_with_the_hole_e": [0.02, -1.25], "species'_gain_of_bader_electrons_with_the_hole": 0.38, "correction_for_the_hole's_images_already_included_eV": 2.84}}, {"line": "Si 2p3/2", "atom": "Si5", "which_is": "surface Si bonded to 3 Si, and to C of the species", "atoms_like_it_with_itself": 4, "bond_lengths_ang": {"Si": [2.31, 2.36, 2.4], "species C": [1.97]}, "height_over_the_clean_face's_outermost_heavy_atom_ang": -0.3, "binding_energy_eV": {"r²SCAN": 104.19, "HSE06": 104.25, "PBEsol": 104.3}, "shifts": [{"from": "the substrate's own line", "eV": {"r²SCAN": -0.06, "HSE06": -0.04, "PBEsol": -0.04}, "initial-state_part_in_r²SCAN_eV": -0.17, "final-state_part_in_r²SCAN_eV": 0.11}], "in_r²SCAN": {"bader_charge_without_and_with_the_hole_e": [0.66, -0.84], "range_of_the_like_atoms'_initial-state_shifts_from_this_one_eV": [-0.01, 0.16], "correction_for_the_hole's_images_already_included_eV": 2.4}}], "agreement_of_the_functionals": {"shifts_whose_sign_they_agree_on": 4, "shifts_whose_sign_they_disagree_on": 0, "other_shifts_within_0.1_eV_of_zero_in_one_or_more": 1, "their_mean_span": "0.04 eV, or 4% of the shifts' mean size"}, "clean_face's_top_atoms'_binding_energies_in_r²SCAN_eV": ["Si bonded to 3 Si, 0.0 Å deep: 103.74", "Si bonded to 4 Si, 1.5 Å deep: 104.27", "Si bonded to 3 Si, 0.7 Å deep: 104.46"], "structure": {"about": "In Å, with z along the outward normal. The atoms with lines are numbered, and the rest of the species and the slab's nearest atoms follow.", "cell_ang": [[10.872, 0.0, 0.0], [0.0, 10.872, 0.0], [0.0, 0.0, 24.0]], "atoms": ["C1 0.00 0.00 0.00", "O2 -1.15 -0.99 1.85", "C3 -0.06 -1.07 1.03", "C4 0.88 -2.03 1.07", "Si5 1.19 -2.51 -1.70", "C 1.45 0.59 -0.07", "C 2.56 -0.53 -0.06", "C 1.96 -1.98 0.03", "H -1.17 -1.76 2.42", "H -0.71 0.79 0.24", "H 1.58 1.21 0.82", "H 3.19 -0.40 0.82", "H 2.77 -2.68 0.28", "H 0.86 -2.83 1.79", "Si -0.45 -0.81 -1.73", "Si 3.52 -0.10 -1.75", "Si 1.91 1.59 -1.74", "Si 2.82 -1.78 -3.17", "Si 0.13 -4.43 -2.68", "Si 0.25 0.85 -3.18", "Si -1.11 -3.14 -4.24", "Si 1.55 -0.45 -4.59"]}, "run_times": ["the ground state of a slab in VASP, in PBEsol and then r²SCAN, with its answer to a field (85 atoms): 733 s on 16 vCPUs (Intel Xeon).", "the ground state of a slab in VASP, in PBEsol and then r²SCAN and then HSE06 (85 atoms): 737 s on 16 vCPUs (Intel Xeon).", "a core hole of a slab in VASP, in PBEsol and then r²SCAN, 5 runs (85 atoms): 250 to 274 s each on 16 vCPUs (AMD EPYC).", "a core hole of a slab in VASP, in PBEsol and then r²SCAN and then HSE06, 5 runs (85 atoms): 352 to 364 s each on 16 vCPUs (AMD EPYC, Intel Xeon)."]}